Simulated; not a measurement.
{"formula": "BiSnSbO6", "space_group": "P312", "property": "Bader charges", "method": {"name": "r²SCAN, with Bader's analysis of the density", "program": "our DFT code", "known_error": "In our tests on over 100 crystals, our DFT code's and VASP's mean charges of an element differed by 0.01 e in the median, and by about 0.3 e at most, in perchlorates, where our DFT code's match a calculation with all the electrons."}, "notes": ["A Bader charge is not an oxidation state: in a salt it's usually smaller, and in an alloy it also counts how the atoms share the space.", "Our own script averages the atoms' charges, and gives any maximum of the density on a bond between two like atoms of a non-metal or metalloid to those atoms.", "The values leave out spin–orbit coupling.", "The remaining notes are on the crystal's structure and ground state.", "With spin–orbit coupling a gap in r²SCAN is usually too narrow, so it needn't be nearer the real one than the gap without."], "structure": {"cell": {"a": 5.357, "c": 4.965}, "sites": [["Bi", "1a", 0, 0, 0], ["Sn", "1d", "1/3", "2/3", 0.5], ["Sb", "1f", "2/3", "1/3", 0.5], ["O", "6l", 0.3697, 0.01, 0.2791]], "relaxed_in": "r²SCAN", "starting_structure": "a calculated one, made by putting other elements into a structure from the Materials Project or the Crystallography Open Database and relaxing it with the learned potential PET-OMat"}, "values": {"mean_charges_e": {"Bi": 2.11, "Sn": 2.56, "Sb": 3.04, "O": -1.29}, "mean_basin_volumes_Å3": {"Bi": 18.2, "Sn": 10.0, "Sb": 9.0, "O": 14.4}}, "ground_state": {"method": "r²SCAN", "program": "our DFT code", "energy_above_hull_meV_per_atom": 30, "magnetic_order": "none"}, "notes_on_the_results": {"notes": ["The remaining notes are on the crystal's structure and ground state.", "Without spin–orbit coupling, a wide gap in r²SCAN of an oxide of Bi is typically within about 10% of the measured edge of absorption."]}, "run_times": {"this_property": ["Our DFT code, r²SCAN single point with Bader charges (9 atoms, 392 k-points): 13 s on 4 vCPUs (AMD EPYC)."]}}